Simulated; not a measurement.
{"formula": "Ba3Fe2Sn7", "space_group": "Cmmm", "property": "Mössbauer parameters", "of": {"nucleus": "119Sn"}, "method": {"name": "r²SCAN", "program": "dft", "known_error": "In our tests its isomer shifts missed 27 measured ones by 0.12 mm/s on average, and its splittings were typically a quarter off, and too large for tin(II)."}, "notes": ["The parameters are for atoms at rest. Velocities are for the γ ray of 23.87 keV. The splitting has the sign of eQVzz, for the excited level's tabulated quadrupole moment Q of −132 mb (Stone, IAEA, INDC(NDS)-0833, 2021). A site's number counts its element's sites in the structure's order.", "The hyperfine field rests on the calculated magnetic order, leaves out its orbital and dipolar parts, and isn't given as a value. At Sb in Pd₂MnSb it was 15% too large (Phys. Rev. C 13, OSTI 7362589).", "The isomer shift is against CaSnO₃ or SnO₂, from the density at the nucleus by a straight line that is fitted to the measured shifts of 27 sites. How well it ranks similar crystals hasn't been tested.", "Spin–orbit coupling is left out, which can move the gradients at and beside Sn. In our tests it moved some heavy elements' by next to nothing, and Bi's in Bi₂Se₃ by over half.", "The gradients are those of the magnetic state, whose order, uneven filling of the orbitals or slight distortion can give a site a gradient or an asymmetry that the structure's symmetry forbids.", "Where the asymmetry is near 1, the signs and Vzz's axis say little.", "The remaining notes are on the crystal's structure and ground state.", "r²SCAN puts the magnetic metals Cr, Fe and Co too low in energy beside many of their compounds, so one that has been made can seem unstable, most of all where that element is among its competing phases. r²SCAN puts grey tin, the reference for Sn, about 0.1 eV per atom too far below white tin, the metal (against the real difference in Mehl et al., arXiv:2010.07168). So a metal's formation energy can be about 0.1 eV too high for each Sn atom, as our fit to measured intermetallics also finds, with a wide scatter. That changes its energy above the hull only where elemental Sn is a competing phase.", "r²SCAN can give a metal moments that are too large, or that the real one lacks, and can choose the wrong order."], "caution": "The crystal's structure or ground state is in some doubt; see the notes after the results.", "structure": {"cell": {"a": 4.828, "b": 28.832, "c": 4.983}, "sites": [["Ba", "2a", 0, 0, 0], ["Ba", "4j", 0, 0.3159, 0.5], ["Fe", "4i", 0, 0.1268, 0], ["Sn", "2c", 0.5, 0, 0.5], ["Sn", "4i", 0, 0.2196, 0], ["Sn", "4i", 0, 0.411, 0], ["Sn", "4j", 0, 0.0875, 0.5]], "relaxed_in": "r²SCAN", "starting_structure": "a guess, made by putting other elements into a known structure and scaling its cell"}, "values": {"sites": {"Sn1": {"isomer_shift_mm_per_s": 2.72, "quadrupole_splitting_mm_per_s": -1.19, "Vzz_1e21_V_per_m2": 14.2, "asymmetry": 0.21, "Vzz_axis": "along b", "contact_hyperfine_field_T": null}, "Sn2": {"isomer_shift_mm_per_s": 2.04, "quadrupole_splitting_mm_per_s": -1.49, "Vzz_1e21_V_per_m2": 16.2, "asymmetry": 0.83, "Vzz_axis": "along a", "contact_hyperfine_field_T": null}, "Sn3": {"isomer_shift_mm_per_s": 2.23, "quadrupole_splitting_mm_per_s": -2.06, "Vzz_1e21_V_per_m2": 24.4, "asymmetry": 0.3, "Vzz_axis": "along c", "contact_hyperfine_field_T": null}, "Sn4": {"isomer_shift_mm_per_s": 2.28, "quadrupole_splitting_mm_per_s": -1.74, "Vzz_1e21_V_per_m2": 21.0, "asymmetry": 0.03, "Vzz_axis": "along a", "contact_hyperfine_field_T": null}}, "mean_isomer_shift_mm_per_s": 2.26}, "ground_state": {"method": "r²SCAN", "program": "dft", "energy_above_hull_meV_per_atom": 192, "magnetic_order": "antiferromagnetic"}, "notes_on_the_results": {"notes": ["At Sn1 the calculation gives a contact hyperfine field of zero.", "At Sn2 the calculation gives a contact hyperfine field of size 1.6 T.", "At Sn3 the calculation gives a contact hyperfine field of size 2.1 T.", "At Sn4 the calculation gives a contact hyperfine field of size 16.5 T.", "By Löwdin's projections, Sn2's valence shell holds 1.41 s and 2.89 p electrons, of which the p orbital along the axis of Vzz holds 0.81 electrons, and the two across it 1.04 each on average; Sn3's valence shell holds 1.50 s and 2.76 p electrons, of which the p orbital along the axis of Vzz holds 0.74 electrons, and the two across it 1.01 each on average; Sn4's valence shell holds 1.52 s and 2.70 p electrons, of which the p orbital along the axis of Vzz holds 0.74 electrons, and the two across it 0.98 each on average. These counts move charge from anions to cations, so they compare only between sites with like neighbours, and to about 0.03 electron. In our tests such counts followed large changes of a gradient, but not always those of about 10%. In a few test crystals an s electron was worth about +3.6 mm/s of shift, and a p electron −0.4.", "The remaining notes are on the crystal's structure and ground state.", "In its magnetic order, a distortion strains the crystal by up to 0.3% and shifts atoms by up to 0.04 Å, which is averaged out in the structure that is given."]}, "run_times": {"this_property": ["r²SCAN single point with electric field gradients, 2 runs (24 atoms, spin-polarised): 83 s (140 k-points) and 3.9 min (294 k-points) on 16 vCPUs (AMD EPYC).", "r²SCAN single point (24 atoms, 140 k-points, spin-polarised): 1.7 min on 16 vCPUs (AMD EPYC).", "Together these used 1.9 vCPU-hours."]}}